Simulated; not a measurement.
{"material": "amorphous ZrO₂", "defect": "interstitial Ni", "method": "These results are calculated by density functional theory, in the hybrid HSE06 unless a key names another functional. The film is modelled by 6 periodic cells, with no surface, which were chosen from 12 for a low energy and a wide gap. First the learned potential PET-MAD-S 1.6 quenched them from the melt at about 70 K/ps, with springs to keep hot anions from pairing. r²SCAN then aged each by keeping whichever of over 100 local disturbances lowered it, and r²SCAN+rVV10 relaxed it to zero stress. Plain r²SCAN then relaxed its atoms once more. Each site is a random hollow of a cell. The film only relaxes about the defect, and isn't melted or annealed with it, so an impurity that was there during growth may be bonded otherwise. The search can move the defect by a bond or more, and to another place at each charge. Our plane-wave PAW DFT code relaxed each charge at fixed volume and spin, first in r²SCAN (500 eV) from distorted starts and from the neighbouring charges' structures, and then in HSE06 (450 eV) from the best of those, and at some sites also from the bond that two holes make in the cell with nothing added, at Γ. Spin–orbit coupling and zero-point motion are left out. Charged cells have Kumagai and Oba's correction, and vertical levels that of Gake et al., both in our own code, with the film's dielectric constants from perturbation theory in r²SCAN, at Γ in one to three of its cells. A carrier that is trapped away from the defect gets a point charge of its own, even in a neutral cell. Where such a neutral has one pair and no spin, the defect's point charge is shifted by the dipole of the ions' moves. With a distant carrier the correction is rough, and can be off by more than the error stated below.", "known_error": "In our tests, mostly on vacancies, H and main-group guests in oxides and nitrides, a site's thermodynamic level in HSE06 moved by 0.05 eV in VASP at the same structures (root mean square), by 0.2 in a cell four times as large, and by 0.2 with 60% more starts, which moved a mean of six sites by 0.1. Most hardly moved, and a few by 1 eV or more. Those starts moved HSE06's vertical levels by 0.4 eV, and formation energies in both HSE06 and r²SCAN by 0.2, apart from two sites in Si₃N₄. Where we compared them, HSE06's gaps of such cells lay from about 1.5 eV under measured ones (SiO₂ and AlN) to about 1 over (Nb₂O₅), so whether a level near an edge is in a real film's gap isn't settled.", "check_against_measurements": "In HSE06, eleven vertical levels in amorphous oxides were 0.9 eV from measured absorption, photoemission and detrapping energies (root mean square), which misses our bar of 0.6, though an absorption also has the attraction that these leave out. The error in a change was 1.2 eV, against 2.1 for predicting none. HSE06's thermodynamic levels in two silicate glasses failed against redox potentials in melts: under 80% of pairs were in order, and changes were worse than predicting none. A melt compensates each charge and these cells don't, and the errors follow the defect's charge, by about 1 eV for each unit.", "definitions": "A level is the Fermi level at which two relaxed charges are equal in energy, whatever barrier lies between them. A vertical level keeps the atoms of its first charge, and has no attraction between electron and hole. Each method's edges are its own highest filled and lowest empty levels of the same cell with nothing added. They can be tail states, and they and the film's own traps can lie on the miscoordinated atoms that a fast quench leaves. U is the level at which a charge gains an electron less that at which it loses one. It is given only at sites where every carrier is on or beside the defect, and the spin on the Ni changes in both steps with no bond between anions made or broken, so its mean needn't be the difference of the mean levels. A carrier counts as spread if under about half of it lies in a sphere of 15 atoms' volume. So small a cell can't hold a shallow, hydrogen-like state. A state with no unpaired electron is spin-restricted. Some vertical levels' final states were also tried with two unpaired electrons, of parallel or opposed spins, and the lowest that is on or beside the defect counts. Each method has its own state of each charge, which is the lowest that it found before any correction, except that one with a spread carrier has to be 0.7 eV lower to count, and one with a carrier trapped elsewhere 0.5 eV. Charges that weren't tried can be lower, as the film itself can trap further carriers. A bond is any contact within 0.45 Å of the covalent radii's sum that no third atom bridges at over 80°. But two cations, or two anions, that have two N or O neighbours in common count as bonded only if they share a filled orbital near the gap. Formation energies have the Fermi level at the method's own valence edge, and exchange atoms with fcc Ni. They leave out what the glass itself gained, where undoing the defect shows a gain. If the Ni held all the change, its formal valence would be the charge.", "charges_tried": ["+4", "+3", "+2", "+1", "0"], "sites": 6, "levels": [{"charges": "+4/+3", "above_valence_edge_in_hse06_ev": {"mean": 1.33, "standard_deviation": 0.37, "sites": 6}, "below_conduction_edge_in_hse06_ev": {"mean": 3.88, "standard_deviation": 0.39, "sites": 6}, "above_valence_edge_by_site_in_hse06_ev": [1.38, 0.8, 1.68, 0.94, 1.56, 1.63], "above_valence_edge_in_r2scan_ev": {"mean": 0.06, "standard_deviation": 0.2, "sites": 6}, "notes_on_hse06": ["At all 6 sites a carrier lies mainly on the film's atoms beyond the defect's first neighbours at charge +4, in a trap that the film has anyway or that the defect made."]}, {"charges": "+3/+2", "above_valence_edge_in_hse06_ev": {"mean": 0.77, "standard_deviation": 0.35, "sites": 6}, "below_conduction_edge_in_hse06_ev": {"mean": 4.44, "standard_deviation": 0.31, "sites": 6}, "above_valence_edge_by_site_in_hse06_ev": [0.9, 1.4, 0.54, 0.75, 0.56, 0.46], "above_valence_edge_in_r2scan_ev": {"mean": 0.46, "standard_deviation": 0.29, "sites": 6}, "notes_on_hse06": ["At 1 of the 6 sites the spin changes on the atoms beside the Ni, and hardly on the Ni itself."]}, {"charges": "+2/+1", "above_valence_edge_in_hse06_ev": {"mean": 2.97, "standard_deviation": 0.22, "sites": 6}, "below_conduction_edge_in_hse06_ev": {"mean": 2.24, "standard_deviation": 0.18, "sites": 6}, "above_valence_edge_by_site_in_hse06_ev": [3.32, 2.9, 2.73, 2.8, 3.11, 2.98], "above_valence_edge_in_r2scan_ev": {"mean": 2.14, "standard_deviation": 0.18, "sites": 6}}, {"charges": "+1/0", "above_valence_edge_in_hse06_ev": {"mean": 4.25, "standard_deviation": 0.35, "sites": 6}, "below_conduction_edge_in_hse06_ev": {"mean": 0.95, "standard_deviation": 0.32, "sites": 6}, "above_valence_edge_by_site_in_hse06_ev": [4.62, 3.85, 4.33, 3.8, 4.54, 4.39], "above_valence_edge_in_r2scan_ev": {"mean": 2.99, "standard_deviation": 0.36, "sites": 6}}, {"charges": "+4/+2", "above_valence_edge_in_hse06_ev": {"mean": 1.05, "standard_deviation": 0.11, "sites": 6}, "below_conduction_edge_in_hse06_ev": {"mean": 4.16, "standard_deviation": 0.07, "sites": 6}, "above_valence_edge_by_site_in_hse06_ev": [1.14, 1.1, 1.11, 0.84, 1.06, 1.04], "above_valence_edge_in_r2scan_ev": {"mean": 0.26, "standard_deviation": 0.11, "sites": 6}, "notes_on_hse06": ["At all 6 sites a carrier lies mainly on the film's atoms beyond the defect's first neighbours at charge +4, in a trap that the film has anyway or that the defect made."]}], "vertical_levels": [{"from_charge": "+3", "to_charge": "+4", "above_valence_edge_in_hse06_ev": {"mean": -0.43, "standard_deviation": 0.07, "sites": 2}, "below_conduction_edge_in_hse06_ev": {"mean": 5.75, "standard_deviation": 0.12, "sites": 2}, "above_valence_edge_by_site_in_hse06_ev": [-0.38, -0.49, null, null, null, null], "notes_on_hse06": ["At 2 of the 6 sites it lies within the valence band.", "At 4 of the 6 sites there is no value, as a carrier lay away from the defect, the orbital nearest the gap wasn't the defect's, the changed state wasn't found on it, or a calculation failed. Any mean leaves such sites out."]}, {"from_charge": "+3", "to_charge": "+2", "above_valence_edge_in_hse06_ev": {"mean": 2.2, "standard_deviation": 0.36, "sites": 6}, "below_conduction_edge_in_hse06_ev": {"mean": 3.01, "standard_deviation": 0.34, "sites": 6}, "above_valence_edge_by_site_in_hse06_ev": [2.53, 2.64, 2.31, 2.07, 1.78, 1.85]}, {"from_charge": "+2", "to_charge": "+3", "above_valence_edge_in_hse06_ev": {"mean": -0.35, "standard_deviation": 0.16, "sites": 3}, "below_conduction_edge_in_hse06_ev": {"mean": 5.56, "standard_deviation": 0.14, "sites": 3}, "above_valence_edge_by_site_in_hse06_ev": [-0.44, -0.17, null, -0.46, null, null], "notes_on_hse06": ["At 3 of the 6 sites it lies within the valence band.", "At 3 of the 6 sites there is no value, as a carrier lay away from the defect, the orbital nearest the gap wasn't the defect's, the changed state wasn't found on it, or a calculation failed. Any mean leaves such sites out."]}, {"from_charge": "+2", "to_charge": "+1", "above_valence_edge_in_hse06_ev": {"mean": 4.38, "standard_deviation": 0.36, "sites": 6}, "below_conduction_edge_in_hse06_ev": {"mean": 0.82, "standard_deviation": 0.27, "sites": 6}, "above_valence_edge_by_site_in_hse06_ev": [4.76, 4.63, 4.08, 3.93, 4.19, 4.71]}, {"from_charge": "+1", "to_charge": "+2", "above_valence_edge_in_hse06_ev": {"mean": 1.55, "standard_deviation": 0.18, "sites": 6}, "below_conduction_edge_in_hse06_ev": {"mean": 3.66, "standard_deviation": 0.17, "sites": 6}, "above_valence_edge_by_site_in_hse06_ev": [1.58, 1.43, 1.52, 1.33, 1.87, 1.54]}, {"from_charge": "0", "to_charge": "+1", "above_valence_edge_in_hse06_ev": {"mean": 2.81, "standard_deviation": 0.47, "sites": 6}, "below_conduction_edge_in_hse06_ev": {"mean": 2.4, "standard_deviation": 0.45, "sites": 6}, "above_valence_edge_by_site_in_hse06_ev": [3.45, 2.48, 2.37, 2.6, 3.37, 2.57]}], "u_by_charge_in_hse06_ev": {"+2": {"mean": 2.21, "standard_deviation": 0.44, "sites": 5}, "+1": {"mean": 1.28, "standard_deviation": 0.26, "sites": 6}}, "states_in_hse06": [{"charge": "+4", "sites_by_where_its_carriers_lie": {"some trapped elsewhere in the film": 6}, "sites_where_it_is_the_lowest_of_the_charges_tried_somewhere_in_the_gap": 6, "sites_by_unpaired_electrons": {"2": 6}, "sites_by_element_with_most_spin": {"Ni": 6}, "sites_with_a_new_bond_between_anions": {"O–O": 6}, "spin_on_the_added_Ni_where_the_state_has_unpaired_electrons": {"mean": 1.71, "standard_deviation": 0.02, "sites": 6}, "bonds_of_the_added_Ni": {"O": {"mean_number": 5.0, "mean_length_angstrom": 2.05}}, "formation_energy_in_r2scan_ev": {"mean": -3.7, "standard_deviation": 0.49, "sites": 6}}, {"charge": "+3", "sites_by_where_its_carriers_lie": {"on or beside the defect": 6}, "sites_where_it_is_the_lowest_of_the_charges_tried_somewhere_in_the_gap": 1, "sites_by_unpaired_electrons": {"1": 4, "3": 2}, "sites_by_element_with_most_spin": {"Ni": 6}, "spin_on_the_added_Ni_where_the_state_has_unpaired_electrons": {"mean": 1.25, "standard_deviation": 0.52, "sites": 6}, "bonds_of_the_added_Ni": {"O": {"mean_number": 5.2, "mean_length_angstrom": 1.96}}, "formation_energy_in_r2scan_ev": {"mean": -3.65, "standard_deviation": 0.42, "sites": 6}}, {"charge": "+2", "sites_by_where_its_carriers_lie": {"on or beside the defect": 6}, "sites_where_it_is_the_lowest_of_the_charges_tried_somewhere_in_the_gap": 6, "sites_by_unpaired_electrons": {"2": 6}, "sites_by_element_with_most_spin": {"Ni": 6}, "spin_on_the_added_Ni_where_the_state_has_unpaired_electrons": {"mean": 1.72, "standard_deviation": 0.02, "sites": 6}, "bonds_of_the_added_Ni": {"O": {"mean_number": 5.0, "mean_length_angstrom": 2.05}}, "formation_energy_in_r2scan_ev": {"mean": -3.18, "standard_deviation": 0.38, "sites": 6}}, {"charge": "+1", "sites_by_where_its_carriers_lie": {"on or beside the defect": 6}, "sites_where_it_is_the_lowest_of_the_charges_tried_somewhere_in_the_gap": 6, "sites_by_unpaired_electrons": {"1": 6}, "sites_by_element_with_most_spin": {"Ni": 6}, "spin_on_the_added_Ni_where_the_state_has_unpaired_electrons": {"mean": 0.96, "standard_deviation": 0.04, "sites": 6}, "bonds_of_the_added_Ni": {"O": {"mean_number": 3.3, "mean_length_angstrom": 2.01}}, "formation_energy_in_r2scan_ev": {"mean": -1.05, "standard_deviation": 0.31, "sites": 6}}, {"charge": "0", "sites_by_where_its_carriers_lie": {"on or beside the defect": 6}, "sites_where_it_is_the_lowest_of_the_charges_tried_somewhere_in_the_gap": 6, "sites_by_unpaired_electrons": {"0": 5, "2": 1}, "sites_by_element_with_most_spin": {"Ni": 1}, "spin_on_the_added_Ni_where_the_state_has_unpaired_electrons": {"mean": 1.34, "sites": 1}, "bonds_of_the_added_Ni": {"O": {"mean_number": 2.3, "mean_length_angstrom": 1.93}, "Zr": {"mean_number": 0.3, "mean_length_angstrom": 2.7}}, "formation_energy_in_r2scan_ev": {"mean": 1.94, "standard_deviation": 0.2, "sites": 6}}], "film": {"cells": 6, "atoms_in_a_cell": {"O": 72, "Zr": 36}, "atoms_of_all_its_cells_by_number_of_bonds_in_r2scan": {"O": {"2": 12, "3": 262, "4": 156, "5": 2}, "Zr": {"5": 6, "6": 79, "7": 109, "8": 21, "9": 1}}, "density_in_r2scan_rvv10_g_per_cm3": 5.51, "static_dielectric_constant_in_r2scan": 21.55, "electronic_dielectric_constant_in_r2scan": 4.72, "gap_in_hse06_ev": 5.21, "gap_in_r2scan_ev": 4.05, "cells_found_to_trap_one_hole_stably_with_nothing_added_in_hse06": "6 of 6", "level_of_that_hole_above_valence_edge_in_hse06_ev": {"mean": 0.97, "standard_deviation": 0.06, "sites": 6}, "cells_found_to_trap_one_electron_stably_with_nothing_added_in_hse06": "6 of 6", "level_of_that_electron_above_valence_edge_in_hse06_ev": {"mean": 4.61, "standard_deviation": 0.12, "sites": 6}}, "run_times": ["a batch of r²SCAN relaxations in our DFT code, 188 runs (108 to 109 atoms): 10 to 750 s each on 16 vCPUs (AMD EPYC, Intel Xeon).", "a batch of HSE06 relaxations in our DFT code, 53 runs (108 to 109 atoms): 37 to 1,646 s each on 16 vCPUs (AMD EPYC).", "a batch of HSE06 single points in our DFT code, 6 runs (109 atoms): 473 to 772 s each on 16 vCPUs (AMD EPYC).", "a further HSE06 relaxation in our DFT code, 7 runs (109 atoms): 184 to 711 s each on 16 vCPUs (Intel Xeon).", "a further HSE06 relaxation in our DFT code, 10 runs (109 atoms): 426 to 2,212 s each on 8 vCPUs (Intel Xeon).", "a further r²SCAN relaxation in our DFT code, 6 runs (109 atoms): 33 to 124 s each on 16 vCPUs (Intel Xeon).", "a further HSE06 single point in our DFT code, 4 runs (109 atoms): 303 to 450 s each on 8 vCPUs (Intel Xeon).", "a further HSE06 single point in our DFT code, with no result (109 atoms): 4 s on 8 vCPUs (Intel Xeon).", "a further r²SCAN relaxation in our DFT code, 4 runs (109 atoms): 74 to 136 s each on 8 vCPUs (Intel Xeon)."]}